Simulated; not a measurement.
{"formula": "TlBe2WF8", "space_group": "R-3", "property": "refractive index and optical absorption", "method": {"name": "r²SCAN+U by independent particles, moved to HSE06's gap, without excitons, local fields, phonons or spin–orbit coupling", "program": "dft", "known_error": "We have no test on magnets, and in our tests on 54 other crystals with direct gaps over 1.2 eV, it missed the refractive index measured below the gap by 3% on average."}, "notes": ["In a magnet one shift for all transitions is crude, and those within an ion's own shell, which colour many such crystals, are missing. With Tl, spin–orbit coupling could lower the edge by anything from almost nothing to about 1.2 eV, and no value from this spectrum is corrected for that. If p, d or f levels of Tl and W form a band edge, spin–orbit coupling mixes them, which can brighten a weak or forbidden transition, though not one that parity forbids, and can shrink the spread between polarisations.", "Spin–orbit coupling, which is left out, may change the gap and this spectrum.", "The onsets share the error of HSE06's gap. In our one test on a magnet of a 4d or 5d metal HSE06's gap was about 2 eV wider than the measured one, and in 44 magnetic insulators of 3d metals it missed by 0.7 eV on average.", "Coordinates of k are in the reciprocal axes of the conventional cell.", "The remaining notes are on the crystal's structure and ground state.", "The gap in r²SCAN+U may be too narrow, but a U on Mo or W can also open a gap in a crystal that is really a metal.", "The magnetic orders were compared without spin–orbit coupling, which is strong on W, and can change which is lowest.", "r²SCAN+U can choose the wrong magnetic order, or give one to a crystal that really has none."], "caution": "Some of these results are doubtful; see the notes after them.", "values": {"refractive_index_at_long_wavelengths": 1.59, "electronic_permittivity": 2.51, "refractive_index_at_589_nm": 1.61, "birefringence_at_long_wavelengths": 0.001, "birefringence_at_589_nm": 0.002, "abbe_number": 41, "onset_of_direct_absorption_at_1_per_μm_eV": 4.92, "onset_above_band_gap_eV": 1.37, "onset_of_direct_absorption_at_10_per_μm_eV": 6.13, "direct_absorption_at_589_nm_per_μm": 0, "efficiency_of_an_ideal_solar_cell_0.5_μm_thick_by_direct_absorption_percent": 0.0}, "structure": {"cell": {"a": 4.858, "c": 24.771}, "sites": [["Tl", "3a", 0, 0, 0], ["Be", "6c", 0, 0, 0.2418], ["W", "3b", 0, 0, 0.5], ["F", "6c", 0, 0, 0.3017], ["F", "18f", 0.0181, 0.309, 0.218]], "relaxed_in": "r²SCAN+U (U = 3 eV on W)", "starting_structure": "a calculated one from the Alexandria database"}, "ground_state": {"method": "r²SCAN+U", "program": "dft", "energy_above_hull_meV_per_atom": 30, "magnetic_order": "ferromagnetic", "kind_of_order_is_decided_in_this_method": false}, "notes_on_the_results": {"notes": ["Every transition is moved down by 0.17 eV, which makes the least direct gap 3.57 eV, as in HSE06. The band gap in HSE06 is 3.55 eV, and without phonons nothing is absorbed between the two.", "The transition across r²SCAN+U's least direct gap, at the zone-boundary point k = (0, 0, 1.5), is forbidden or nearly so: its Kane energy 2|p|²/m is under 0.01 eV. The first transition at that point whose mean Kane energy is 1 eV or more lies 2.58 eV higher.", "Direct absorption that is under 1 per μm, but can still matter in a thick piece, begins at the least direct gap of 3.57 eV.", "Some polarisation reaches 1 per μm at 4.84 eV, but from 5.45 to 6.05 eV none does, and only at 6.07 eV do they all. By axis, it is first reached at 6.05 eV across c and 4.84 eV along c. In between, the strongest absorption falls back to 0.15 per μm, at 5.65 eV.", "Up to 11 eV, the mean ε₂, smoothed by 0.1 eV, has peaks of 3.1 at 6.4 eV, 2.0 at 8.5 eV and 2.0 at 9.2 eV.", "A weaker band lies below the main absorption, and the onset at 1 per μm may be either's.", "The remaining notes are on the crystal's structure and ground state.", "The lowest calculated mixture of competing phases rests on the fitted energy of W, with which that metal's compounds are usually off by 0.1 eV for each of its atoms, and seldom by over 0.3. Alloys and other metal-rich compounds of W are left out in r²SCAN+U, and one of them might lower the mixture.", "The magnetic order is undecided, since the lowest states are too close to rank with confidence.", "The gap depends on the order: in r²SCAN+U and on the same k-points, another state, with opposed spins and no net moment, has a gap that is 0.19 eV wider."]}, "run_times": {"this_property": ["HSE06 single point, 2 runs (12 atoms, 32 k-points, spin-polarised): 19 to 20 s each on 16 vCPUs (Intel Xeon).", "PBEsol+U single point (12 atoms, 25 k-points, spin-polarised): 4 s on 4 vCPUs (Intel Xeon).", "r²SCAN+U single point with independent-particle optics (12 atoms, 256 k-points, 87 bands, k·p interpolation between the k-points, spin-polarised): 43 s on 16 vCPUs (Intel Xeon).", "r²SCAN+U single point with independent-particle optics (12 atoms, 256 k-points, 1 k-point for the optics, 27 empty bands, spin-polarised): 14 s on 16 vCPUs (Intel Xeon).", "Together these used 26 vCPU-minutes."]}}